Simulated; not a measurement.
{"formula": "SrMg2CrN4", "space_group": "Pmn2_1", "property": "Seebeck coefficient against doping and temperature", "of": {"carriers": "electrons"}, "method": {"name": "Boltzmann equation at a constant relaxation time, on HSE06's bands with spin–orbit coupling, as our own script fitted them to its levels and r²SCAN's", "program": "The DFT code and BoltzTraP2 26.3.1", "known_error": "In our only tests with gaps over 1 eV in r²SCAN, on three oxides and TiCoSb, whose gaps reach 2.2 eV, it fell short of all 14 measured coefficients, typically by a third."}, "notes": ["BoltzTraP2 interpolated the bands from 164 k-points that symmetry leaves distinct, and misses further points near the edges by about 1 meV.", "Each mass is that of one parabolic band with as many electrons and the same conductivity or Seebeck coefficient.", "The values without an axis are for grains of all orientations side by side.", "While one sign of carrier conducts, the coefficient depends on how the relaxation time changes with energy, and not on its length. The second set of values has scattering in proportion to the density of states, which in doped crystals missed measurements by more, nearly always falling short, and sometimes had the wrong sign.", "Doping only moves the Fermi level in the static crystal's bands, which is crude at 10²¹ per cm³. Phonon drag and polarons are left out, and whether the crystal can be so doped or so heated isn't calculated.", "The remaining notes are on the crystal's structure and ground state.", "The gap in r²SCAN is typically 20 to 30% too narrow, by our tests."], "caution": "Some of these results are doubtful; see the notes after them.", "structure": {"cell": {"a": 7.235, "b": 5.597, "c": 5.391}, "sites": [["Sr", "2a", 0, 0.1592, 0], ["Mg", "4b", 0.2433, 0.333, 0.4862], ["Cr", "2a", 0, 0.8011, 0.4772], ["N", "2a", 0, 0.1175, 0.512], ["N", "2a", 0, 0.739, 0.1604], ["N", "4b", 0.1924, 0.6755, 0.6116]], "relaxed_in": "r²SCAN", "starting_structure": "a calculated one from the Alexandria database"}, "values": {"net_doping_per_cm3": [1e+18, 1e+19, 1e+20, 1e+21], "seebeck_coefficient_microvolt_per_K": {"300 K": [-723, -525, -328, -141], "600 K": [-798, -599, -401, -207], "900 K": [-837, -638, -440, -243]}, "seebeck_coefficient_with_scattering_by_density_of_states_microvolt_per_K": {"300 K": [-675, -478, -283, -107], "600 K": [-756, -558, -360, -169], "900 K": [-802, -604, -406, -211]}, "seebeck_coefficient_by_axis_microvolt_per_K": {"a": {"300 K": [-722, -524, -327, -140], "600 K": [-786, -588, -389, -192], "900 K": [-813, -614, -416, -216]}, "b": {"300 K": [-715, -517, -324, -170], "600 K": [-866, -668, -471, -284], "900 K": [-912, -713, -515, -317]}, "c": {"300 K": [-725, -527, -329, -136], "600 K": [-788, -590, -392, -195], "900 K": [-824, -626, -428, -230]}}, "conductivity_over_relaxation_time_1e18_per_ohm_m_s": {"300 K": [0.01, 0.1, 0.99, 9.7], "600 K": [0.0088, 0.088, 0.88, 8.4], "900 K": [0.0076, 0.076, 0.76, 7.3]}, "conductivity_over_relaxation_time_by_axis_1e18_per_ohm_m_s": {"a": {"300 K": [0.013, 0.13, 1.3, 12], "600 K": [0.011, 0.11, 1.1, 10], "900 K": [0.0087, 0.087, 0.86, 8.1]}, "b": {"300 K": [0.0031, 0.031, 0.3, 2.7], "600 K": [0.0035, 0.035, 0.35, 3.7], "900 K": [0.0043, 0.043, 0.44, 4.5]}, "c": {"300 K": [0.014, 0.14, 1.4, 14], "600 K": [0.012, 0.12, 1.2, 11], "900 K": [0.0099, 0.099, 0.98, 9.3]}}, "fermi_level_above_the_conduction_band_bottom_eV": {"300 K": [-0.15, -0.09, -0.03, 0.05], "600 K": [-0.36, -0.24, -0.12, 0.01], "900 K": [-0.59, -0.41, -0.23, -0.04]}, "conductivity_mass_in_electron_masses": {"300 K": [2.8, 2.8, 2.8, 2.9], "600 K": [3.2, 3.2, 3.2, 3.3], "900 K": [3.7, 3.7, 3.7, 3.8]}, "seebeck_mass_in_electron_masses": {"300 K": [5.9, 5.9, 5.9, 5.6], "600 K": [5.3, 5.3, 5.3, 5.1], "900 K": [4.8, 4.8, 4.7, 4.6]}, "highest_power_factor_over_relaxation_time_1e10_W_per_m_K2_s": {"300 K": 19, "600 K": 36, "900 K": 43}, "doping_at_that_power_factor_per_cm3": {"300 K": 8e+20, "600 K": 1e+21, "900 K": 1e+21}, "seebeck_coefficient_at_that_power_factor_microvolt_per_K": {"300 K": -155, "600 K": -207, "900 K": -243}, "gap_of_these_bands_eV": 2.73}, "ground_state": {"method": "r²SCAN", "program": "dft", "energy_above_hull_meV_per_atom": 43, "magnetic_order": "none"}, "notes_on_the_results": {"notes": ["The bands are r²SCAN's, corrected by a fit to HSE06's own levels at 50 k-points. Near the edges the fit misses a point that is left out of it by about 12 meV, on average.", "The bands have a gap of 2.73 eV, against a gap of 1.86 eV in r²SCAN with spin–orbit coupling.", "Within 0.3 eV of their bottom, the conduction bands have minima at the zone-boundary point k = (0.5, 0.5, 0.5) (one valley, shared by 2 bands), at a point near k = (0, 0.5, 0.43) (2 valleys, 0.19 eV higher) and at the zone-boundary point k = (0, 0.5, 0.5) (one valley, 0.21 eV higher). Here k is in the reciprocal axes of the conventional cell. Valleys with a barrier of under 15 meV between them count as one.", "The highest power factor is sought among the dopings of 10¹⁷ to 10²¹ per cm³ that give the coefficient the carriers' own sign, and leave the Fermi level within 0.5 eV of the gap. At 600 and 900 K it is still rising at one of those limits."]}, "run_times": {"this_property": ["r²SCAN+SOC single point with band energies, 5 runs (16 atoms, 48 k-points): from 17 s (bands at 8 k-points) to 69 s (bands at 68 k-points) on 16 vCPUs (Intel Xeon), summing to 3.9 min.", "Gaussian-process model of a hybrid's correction to the bands, 4 runs: 1 to 3 s each on 4 vCPUs, summing to 8 s.", "HSE06+SOC single point with band energies, 3 runs (16 atoms, 3×3×3 k-mesh, light settings): from 3.5 min to 6.2 min (both of those: bands at 12 k-points) on 16 vCPUs (Intel Xeon), summing to 15 min.", "BoltzTraP2, band interpolation and Boltzmann transport (16 atoms, 22 bands, 164 irreducible k-points): 5 s on 4 vCPUs (AMD EPYC).", "BoltzTraP2, band interpolation and search for valleys (16 atoms, 22 bands, 164 irreducible k-points): 2 s on 4 vCPUs (AMD EPYC).", "Together these used 5.2 vCPU-hours."]}}